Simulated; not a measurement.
{"formula": "CsErMnBr6", "space_group": "P312", "property": "magnetic ground state among collinear orders", "method": {"name": "r²SCAN+U+rVV10 (U = 1.7 eV on Mn)", "program": "our DFT code", "known_error": "On oxides and halides with a U in our tests, it told rightly whether a magnet has a net moment or is an antiferromagnet in 158 of 184, missed measured ordered moments by 0.3 μB on average, and gave an order to 10 of 11 that really have none. Its competing phases and elements may have used any of our builds. Put on one zero, their energies agreed within 0.13 meV per atom in nine of ten, but about one magnetic run in fifty ended in another state."}, "notes": ["The moments are spins alone, and a site's is that within a sphere whose radius is about 0.4 of its atom's shortest bond.", "Er is calculated as trivalent, with its 4f electrons held in the core, so their moment and levels are left out. Its PAW file is pslibrary's, regenerated with an added f projector that was set by agreement with VASP.", "In our tests on five chlorides and bromides, the gap in r²SCAN with a U was up to 1.5 eV too narrow."], "caution": "Some of these results are doubtful; see the notes after them.", "structure": {"cell": {"a": 7.011, "c": 8.083}, "sites": [["Cs", "1a", 0, 0, 0], ["Er", "1d", "1/3", "2/3", 0.5], ["Mn", "1f", "2/3", "1/3", 0.5], ["Br", "6l", 0.3707, 0.0071, 0.3048]], "relaxed_in": "r²SCAN+U+rVV10 (U = 1.7 eV on Mn)", "starting_structure": "a calculated one from the Alexandria database"}, "values": {"magnetic_order_without_4f_moments": "ferromagnetic", "kind_of_order_is_decided_in_this_method": false, "net_moment_without_4f_moments_μB_per_formula_unit": 5.0, "magnetisation_without_4f_moments_T": 0.17, "site_moments_without_4f_moments_μB": {"Mn": 4.57}, "list_of_orders": [{"order": "spins opposed in 2/3 of the Mn–Mn pairs at 7.01 Å and all at 8.08 Å", "energy_meV_per_magnetic_atom": -0.2}, {"order": "spins opposed in 2/3 of the Mn–Mn pairs at 7.01 Å and none at 8.08 Å", "energy_meV_per_magnetic_atom": -0.2}, {"order": "spins opposed in none of the Mn–Mn pairs at 7.01 Å and all at 8.08 Å", "energy_meV_per_magnetic_atom": 0.0}, {"order": "parallel spins", "energy_meV_per_magnetic_atom": 0}]}, "ground_state": {"method": "r²SCAN+U+rVV10", "program": "our DFT code", "energy_above_hull_meV_per_atom": 39}, "notes_on_the_results": {"notes": ["By their coarse meshes of k-points, the list's energies can be several meV off.", "The magnetic order is undecided, since the lowest states are too close to rank with confidence. One of them has opposed spins and no net moment, and the values are for another. The spins lie 7.0 Å or more apart and hardly couple, so they would be paramagnetic at all but the lowest temperatures.", "No state is clearly lower than this one, of those found from four collinear starts. The list's distances and energies, per Mn, are from rougher runs with fewer k-points, on the structure relaxed from parallel spins. With the full k-points, and relaxed only where that promised a gain, the best other state lies 0.2 meV per Mn lower. That is so slight that parallel spins are shown by convention. The gap depends on the order: in r²SCAN+U+rVV10 and on the same k-points, another state, with opposed spins and no net moment, has a gap that is 0.12 eV wider."]}}